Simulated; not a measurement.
{"formula": "Rb3TlMn2Br9", "space_group": "P-3m1", "property": "relaxed structure and formation energy", "method": {"name": "r²SCAN+U+rVV10 (U = 1.7 eV on Mn)", "program": "our DFT code", "known_error": "On oxides and halides with a U in our tests, it missed measured formation enthalpies by 0.03 eV per atom and volumes by 2% on average. Its competing phases and elements may have used any of our builds. Put on one zero, their energies agreed within 0.13 meV per atom in nine of ten, but about one magnetic run in fifty ended in another state."}, "notes": ["A learned potential took the relaxation's first steps, and DFT finished it. No distortion of lower symmetry was looked for, except any that an order of spins or orbitals brings, so the crystal may be unstable against one.", "The values with spin–orbit coupling rest on a further run, with no atom moved and the spins started along c. All the others leave it out. In our tests on six compounds, our DFT code and VASP differed by 0.01 eV per atom on average in the coupling's effect on the formation energy.", "The hull is built from a list of measured and predicted phases of these elements, in the same method. Most of those were relaxed by a learned potential and then loosely by DFT, which in a few left the potential's cell as it was.", "The energies of the metals with a U, and of O₂, F₂ and Cl₂, each have a shift that is fitted to measured formation enthalpies.", "The states at the Fermi level are averaged over about 0.1 eV.", "A label such as Rb1 counts that element's sites, in the structure's order.", "The formation energy is relative to bcc Rb, hcp Tl, Mn's fitted energy and solid Br₂.", "Our list of phases has no other structure of this formula, so none was compared.", "r²SCAN+U+rVV10 can choose the wrong magnetic order, or give one to a crystal that really has none."], "caution": "Some of these results are doubtful; see the notes after them.", "values": {"formation_energy_eV_per_atom": -1.425, "energy_above_hull_meV_per_atom": 52, "band_gap_eV": 0.0, "states_at_fermi_level_per_eV_per_atom": 0.15, "unenhanced_sommerfeld_coefficient_mJ_per_K2_per_mol_of_atoms": 0.35, "density_g_per_cm3": 4.39, "volume_Å3_per_atom": 32.54, "magnetic_order": "antiferromagnetic", "kind_of_order_is_decided_in_this_method": true, "net_moment_μB_per_formula_unit": 0.0, "formation_energy_with_spin_orbit_eV_per_atom": -1.415, "band_gap_with_spin_orbit_eV": 0.0, "states_at_fermi_level_with_spin_orbit_per_eV_per_atom": 0.15, "dimensions_of_bonding": 3, "is_polar": false, "nearest_neighbours_Å": {"Mn–Br": 2.62, "Tl–Br": 2.89, "Rb–Br": 3.82}, "neighbours": {"Rb1": "12 Br (6 at 3.82 and 6 at 3.85 Å) [RbBr₁₂ cuboctahedron]", "Rb2": "12 Br (3 at 3.84, 6 at 3.85 and 3 at 3.95 Å) [RbBr₁₂ cuboctahedron]", "Tl": "6 Br at 2.89 Å [TlBr₆ octahedron]", "Mn": "6 Br (3 at 2.62 and 3 at 2.68 Å) [MnBr₆ octahedron]", "Br1": "2 Mn at 2.68 Å (180° apart) and 4 Rb (2 at 3.84 and 2 at 3.85 Å)", "Br2": "1 Mn at 2.62 Å, 1 Tl at 2.89 Å (Mn–Br–Tl 180°) and 4 Rb (1 at 3.82, 2 at 3.85 and 1 at 3.95 Å)"}, "lowest_mixture_of_other_formulas": [{"formula": "RbMnBr3", "space_group": "Pnma", "share_of_atoms": 0.5, "formation_energy_eV_per_atom": -1.585, "structure_is_by_analogy": true}, {"formula": "Rb3TlBr6", "space_group": "Pnma", "share_of_atoms": 0.333, "formation_energy_eV_per_atom": -1.476, "structure_is_by_analogy": true}, {"formula": "TlMnBr3", "space_group": "Pnma", "share_of_atoms": 0.167, "formation_energy_eV_per_atom": -1.159, "structure_is_by_analogy": true}], "energy_above_that_mixture_meV_per_atom": 52}, "structure": {"cell": {"a": 7.7, "c": 9.504}, "sites": [["Rb", "1a", 0, 0, 0], ["Rb", "2d", "1/3", "2/3", 0.3297], ["Tl", "1b", 0, 0, 0.5], ["Mn", "2d", "1/3", "2/3", 0.8433], ["Br", "3e", 0.5, 0, 0], ["Br", "6i", 0.1745, 0.8255, 0.6808]], "relaxed_in": "r²SCAN+U+rVV10 (U = 1.7 eV on Mn)", "before_relaxation": {"source": "a calculated one from the Alexandria database", "space_group": "P-3m1", "cell": {"a": 7.633, "c": 10.542}, "sites": [["Rb", "1a", 0, 0, 0], ["Rb", "2d", "1/3", "2/3", 0.2719], ["Tl", "1b", 0, 0, 0.5], ["Mn", "2d", "1/3", "2/3", 0.844], ["Br", "3e", 0.5, 0, 0], ["Br", "6i", 0.1721, 0.8279, 0.7141]]}}, "notes_on_the_results": {"notes": ["The crystal's relaxation moved far from the starting structure.", "Through its 6 Br, Tl shares corners with 6 Mn. Through its 6 Br, Mn shares corners with 3 Tl and 3 Mn (Mn–Br–Mn 180°). That count leaves out Rb.", "Occupations of the d shells' natural orbitals, out of 1 for each spin, with U = 1.7 eV on Mn: Mn, majority 1.00 × 3, 0.98 × 2 and minority 0.12 × 2, 0.03 × 3.", "The electrons with a U may settle in several states, and this is the lowest that a search found in this cell.", "Its Fermi level lies about 1.0 eV below a gap of about 2.4 eV, with 2 holes between them for every 30 atoms.", "The crystal comes out as a metal with its U, which suits insulators: a U favours moments, and an order of charges or orbitals that would open a gap can be missed."]}, "run_times": {"relaxation_and_ground_state": ["The learned potential PET-OMat, first guess at the structure, which DFT may not use (15 atoms): 9 s on 4 vCPUs (Intel Xeon).", "Our DFT code, r²SCAN+U+rVV10 single point, 2 runs (15 atoms, 18 k-points, spin-polarised): 21 to 25 s each on 4 vCPUs (Intel Xeon).", "Our DFT code, r²SCAN+U+rVV10 single point, 17 runs (spin-polarised): from 10 s (15 atoms, 243 k-points) to 58 s (30 atoms, 144 k-points) on 16 vCPUs, summing to 5.5 min.", "Our DFT code, r²SCAN+U+rVV10 search for the lowest filling of the orbitals, 2 runs (spin-polarised, light settings): 35 s (15 atoms, 9 k-points) and 42 s (30 atoms, 4 k-points) on 4 vCPUs (Intel Xeon).", "Our DFT code, r²SCAN+U+rVV10 relaxation, 4 runs (spin-polarised): from 8 s (15 atoms, 100 k-points, 2 steps) to 64 s (15 atoms, 100 k-points, 9 steps) on 16 vCPUs, summing to 2.8 min.", "Our DFT code, r²SCAN+U+rVV10 single point with band energies (30 atoms, 144 k-points, bands at 51 k-points, spin-polarised): 51 s on 16 vCPUs (Intel Xeon).", "Our DFT code, r²SCAN+U+rVV10 single point with density of states (30 atoms, 36 k-points, 288-point k-mesh for the density of states, spin-polarised): 57 s on 16 vCPUs (Intel Xeon).", "Our DFT code, r²SCAN+U+rVV10+SOC single point with density of states (30 atoms, 36 k-points, 288-point k-mesh for the density of states): 74 s on 16 vCPUs (AMD EPYC).", "Together these used 3.2 vCPU-hours."]}}